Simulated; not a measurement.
{"formula": "HfFe2", "space_group": "Fd-3m", "property": "relaxed structure and formation energy", "method": {"name": "r²SCAN", "program": "dft", "known_error": "On magnetic metals in our tests, it missed measured formation enthalpies by 0.08 eV per atom and volumes by 2% on average."}, "notes": ["A learned potential took the relaxation's first steps, and DFT finished it. No distortion of lower symmetry was looked for, except any that an order of spins or orbitals brings, so the crystal may be unstable against one.", "The values with spin–orbit coupling rest on a further run, with no atom moved and the spins started along c. All the others leave it out.", "The hull is built from a list of measured and predicted phases of these elements, in the same method. Most of those were relaxed by a learned potential and then loosely by DFT, which in a few left the potential's cell as it was.", "In our tests the cohesive energies of 22 transition metals missed by 0.4 eV per atom on average, and a compound carries its elements' errors in proportion.", "The states at the Fermi level are averaged over about 0.1 eV.", "r²SCAN puts the magnetic metals Cr, Fe and Co too low in energy beside many of their compounds, so one that has been made can seem unstable, most of all where that element is among its competing phases. In our tests, the formation energies of CoSb, Co₂P, Zr₂Co, HfCo₂, FeGe, FeSi and Cr₃Si lay about 0.1 to 0.2 eV per atom above measured ones, but those of Pt's alloys with Cr or Fe (CrPt₃, FePt, FePt₃ and Fe₃Pt) lay about as far below.", "r²SCAN can give a metal moments that are too large, or that the real one lacks, and can choose the wrong order."], "values": {"formation_energy_eV_per_atom": -0.256, "energy_above_hull_meV_per_atom": 0, "cohesive_energy_eV_per_atom": 5.49, "band_gap_eV": 0.0, "states_at_fermi_level_per_eV_per_atom": 0.47, "unenhanced_sommerfeld_coefficient_mJ_per_K2_per_mol_of_atoms": 1.11, "density_g_per_cm3": 11.09, "volume_Å3_per_atom": 14.48, "magnetic_order": "ferrimagnetic", "kind_of_order_is_decided_in_this_method": true, "net_moment_μB_per_formula_unit": 3.69, "formation_energy_with_spin_orbit_eV_per_atom": -0.261, "band_gap_with_spin_orbit_eV": 0.0, "states_at_fermi_level_with_spin_orbit_per_eV_per_atom": 0.47, "dimensions_of_bonding": 3, "is_polar": false, "nearest_neighbours_Å": {"Fe–Fe": 2.49, "Hf–Fe": 2.91}, "neighbours": {"Hf": "12 Fe at 2.91 Å and 4 Hf at 3.04 Å", "Fe": "6 Fe at 2.49 Å and 6 Hf at 2.91 Å [icosahedron]"}, "lowest_mixture_of_other_formulas": [{"formula": "HfFe3", "space_group": "P6_3/mmc", "share_of_atoms": 0.667, "formation_energy_eV_per_atom": -0.153, "structure_is_from": "Alexandria"}, {"formula": "HfFe", "space_group": "Pm-3m", "share_of_atoms": 0.333, "formation_energy_eV_per_atom": -0.13, "structure_is_by_analogy": true}], "energy_above_that_mixture_meV_per_atom": -111}, "measured": ["The measured magnetic order is ferromagnetic (quoted by El Bidaoui et al., Journal of Alloys and Compounds, 2024).", "The measured net moment is 3.36 μB per formula unit, at 4.2 K (quoted by Zhang and Zhang, arXiv:1503.06017, 2015).", "A real order can be non-collinear, or repeat over a longer distance than any of the few arrangements that are calculated.", "A measured moment includes the orbital part, which a calculation without spin–orbit coupling leaves out.", "Measured: saturation moment per atom 1.12 μB (4.2 K, saturation magnetization)."], "structure": {"origin_choice": 2, "cell": {"a": 7.031}, "sites": [["Hf", "8a", 0.125, 0.125, 0.125], ["Fe", "16d", 0.5, 0.5, 0.5]], "relaxed_in": "r²SCAN", "before_relaxation": {"source": "a calculated one from the Materials Project", "space_group": "Fd-3m", "origin_choice": 2, "cell": {"a": 7.019}, "sites": [["Hf", "8a", 0.125, 0.125, 0.125], ["Fe", "16d", 0.5, 0.5, 0.5]]}}, "notes_on_the_results": {"notes": ["The formation energy is relative to hcp Hf and ferromagnetic bcc Fe.", "Another structure of this formula, one from the Materials Project in space group P6_3/mmc, lies 8 meV per atom above the crystal.", "The relaxed crystal is itself among the listed phases, one from the Materials Project, and the Materials Project or the COD lists a sample in its space group."]}, "run_times": {"relaxation_and_ground_state": ["r²SCAN single point, 9 runs: from 8 s (6 atoms, 8×8×8 k-mesh, light settings) to 81 s (12 atoms, 256 k-points, spin-polarised, light settings) on 4 vCPUs (Intel Xeon), summing to 6.2 min.", "r²SCAN single point (12 atoms, 500 k-points, spin-polarised): 27 s on 16 vCPUs (AMD EPYC).", "r²SCAN relaxation (6 atoms, 8×8×8 k-mesh, spin-polarised, 3 steps): 75 s on 4 vCPUs (Intel Xeon).", "r²SCAN relaxation, 2 runs (12 atoms, spin-polarised): 2.0 min (256 k-points, 7 steps) and 3.8 min (216 k-points, 10 steps) on 16 vCPUs (Intel Xeon).", "r²SCAN single point with band energies (6 atoms, 1,024 k-points, bands at 96 k-points, spin-polarised): 50 s on 4 vCPUs (Intel Xeon).", "r²SCAN single point with density of states (6 atoms, 6×6×6 k-mesh, 12×12×12 k-mesh for the density of states, spin-polarised): 23 s on 4 vCPUs (Intel Xeon).", "r²SCAN+SOC single point with density of states (6 atoms, 6×6×6 k-mesh, 12×12×12 k-mesh for the density of states): 81 s on 16 vCPUs (AMD EPYC).", "Together these used 2.6 vCPU-hours."]}}